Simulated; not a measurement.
{"formula": "BaZn2InSn", "space_group": "P4/nmm", "property": "relaxed structure and formation energy", "method": {"name": "r²SCAN", "program": "dft", "known_error": "On alloys and other crystals with few anions or none in our tests, it missed measured formation enthalpies by 0.05 eV per atom and volumes by 1.5% on average. Its competing phases and elements may have used any of our builds. Put on one zero, their energies agreed within 0.13 meV per atom in nine of ten, but about one magnetic run in fifty ended in another state."}, "notes": ["A learned potential took the relaxation's first steps, and DFT finished it. No distortion of lower symmetry was looked for, except any that an order of spins or orbitals brings, so the crystal may be unstable against one.", "The values with spin–orbit coupling rest on a further run, with no atom moved. All the others leave it out.", "The hull is built from a list of measured and predicted phases of these elements, in the same method. Most of those were relaxed by a learned potential and then loosely by DFT, which in a few left the potential's cell as it was.", "The states at the Fermi level are averaged over about 0.1 eV.", "A label such as Zn1 counts that element's sites, in the structure's order.", "Our list of phases has no other structure of this formula, so none was compared.", "r²SCAN puts grey tin, the reference for Sn, about 0.1 eV per atom too far below white tin, the metal (against the real difference in Mehl et al., arXiv:2010.07168). So a metal's formation energy can be about 0.1 eV too high for each Sn atom, as our fit to measured intermetallics also finds, with a wide scatter. That changes its energy above the hull only where elemental Sn is a competing phase."], "values": {"formation_energy_eV_per_atom": -0.459, "energy_above_hull_meV_per_atom": 5, "cohesive_energy_eV_per_atom": 2.59, "band_gap_eV": 0.0, "states_at_fermi_level_per_eV_per_atom": 0.34, "unenhanced_sommerfeld_coefficient_mJ_per_K2_per_mol_of_atoms": 0.8, "density_g_per_cm3": 6.56, "volume_Å3_per_atom": 25.38, "magnetic_order": "none", "formation_energy_with_spin_orbit_eV_per_atom": -0.461, "band_gap_with_spin_orbit_eV": 0.0, "states_at_fermi_level_with_spin_orbit_per_eV_per_atom": 0.34, "dimensions_of_bonding": 3, "is_polar": false, "nearest_neighbours_Å": {"Zn–Sn": 2.73, "Zn–In": 2.82, "Ba–Sn": 3.56}, "neighbours": {"Ba": "4 Sn at 3.56 Å, 8 Zn (4 at 3.61 and 4 at 3.64 Å) and 4 In at 3.81 Å [1 more Sn at 4.26 Å]", "Zn1": "4 Sn at 2.77 Å, 4 Zn at 3.31 Å and 4 Ba at 3.64 Å", "Zn2": "1 Sn at 2.73 Å, 4 In at 2.82 Å and 4 Ba at 3.61 Å", "In": "4 Zn at 2.82 Å, 4 In at 3.31 Å and 4 Ba at 3.81 Å [distorted cuboctahedron]", "Sn": "5 Zn (1 at 2.73 and 4 at 2.77 Å) and 4 Ba at 3.56 Å [1 more Ba at 4.26 Å]"}, "lowest_mixture_of_other_formulas": [{"formula": "BaZn13", "space_group": "Fm-3c", "share_of_atoms": 0.329, "formation_energy_eV_per_atom": -0.216, "structure_is_from": "the Materials Project"}, {"formula": "BaInSn", "space_group": "P6_3/mmc", "share_of_atoms": 0.318, "formation_energy_eV_per_atom": -0.702, "structure_is_from": "OQMD"}, {"formula": "BaZn2Sn2", "space_group": "P4/nmm", "share_of_atoms": 0.235, "formation_energy_eV_per_atom": -0.467, "structure_is_from": "the Materials Project"}, {"formula": "BaIn4", "space_group": "I4/mmm", "share_of_atoms": 0.118, "formation_energy_eV_per_atom": -0.513, "structure_is_from": "the Materials Project"}], "energy_above_that_mixture_meV_per_atom": 5}, "structure": {"origin_choice": 2, "cell": {"a": 4.684, "c": 11.565}, "sites": [["Ba", "2c", 0.25, 0.25, 0.2405], ["Zn", "2a", 0.75, 0.25, 0], ["Zn", "2c", 0.25, 0.25, 0.636], ["In", "2b", 0.75, 0.25, 0.5], ["Sn", "2c", 0.25, 0.25, 0.8717]], "relaxed_in": "r²SCAN", "before_relaxation": {"source": "a calculated one from the Open Quantum Materials Database", "space_group": "P4/nmm", "origin_choice": 2, "cell": {"a": 4.741, "c": 11.587}, "sites": [["Ba", "2c", 0.25, 0.25, 0.2395], ["Zn", "2a", 0.75, 0.25, 0], ["Zn", "2c", 0.25, 0.25, 0.6362], ["In", "2b", 0.75, 0.25, 0.5], ["Sn", "2c", 0.25, 0.25, 0.872]]}}, "notes_on_the_results": {"notes": ["The formation energy is relative to bcc Ba, hcp Zn, tetragonal In and grey Sn.", "No lower state came from starting with parallel spins."]}, "run_times": {"relaxation_and_ground_state": ["The learned potential PET-MAD, first guess at the structure, which DFT may not use (10 atoms): 15 s on 4 vCPUs (AMD EPYC).", "r²SCAN single point, 5 runs (10 atoms): from 9 s (128 k-points, light settings) to 15 s (128 k-points, spin-polarised, light settings) on 4 vCPUs, summing to 63 s.", "r²SCAN relaxation (10 atoms, 144 k-points, 5 steps): 23 s on 4 vCPUs (AMD EPYC).", "r²SCAN relaxation (10 atoms, 384 k-points, 5 steps): 13 s on 16 vCPUs (AMD EPYC).", "r²SCAN single point with band energies (10 atoms, 196 k-points, bands at 101 k-points): 11 s on 16 vCPUs (AMD EPYC).", "r²SCAN single point with density of states (10 atoms, 72 k-points, 576-point k-mesh for the density of states): 19 s on 4 vCPUs (AMD EPYC).", "r²SCAN+SOC single point with density of states (10 atoms, 72 k-points, 576-point k-mesh for the density of states): 18 s on 16 vCPUs (AMD EPYC).", "Together these used 19 vCPU-minutes."]}}